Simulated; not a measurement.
{"formula": "Na3Tl3CoO8", "space_group": "R-3m", "property": "refractive index and optical absorption", "method": {"name": "r²SCAN by independent particles, moved to HSE06's gap, without excitons, local fields, phonons or spin–orbit coupling", "program": "dft", "known_error": "We have no test on magnets, and in our tests on 54 other crystals with direct gaps over 1.2 eV, it missed the refractive index measured below the gap by 3% on average."}, "notes": ["HSE06 can hold up moments and open a false gap in a compound that is really a metal, as many with one d electron or a mixed valence are.", "The onsets share the error of HSE06's gap. In our tests on 44 magnetic insulators of 3d metals, HSE06 missed the measured gap, mostly an edge of absorption, by 0.7 eV on average, and was usually too wide.", "The remaining notes are on the crystal's structure and ground state.", "r²SCAN can choose the wrong magnetic order, or give one to a crystal that really has none."], "caution": "Some of these results are doubtful; see the notes after them.", "structure": {"cell": {"a": 6.53, "c": 16.323}, "sites": [["Na", "9d", 0.5, 0, 0.5], ["Tl", "9e", 0.5, 0, 0], ["Co", "3a", 0, 0, 0], ["O", "6c", 0, 0, 0.2566], ["O", "18h", 0.1403, 0.8597, 0.065]], "relaxed_in": "r²SCAN", "starting_structure": "a calculated one from the Alexandria database"}, "values": {"refractive_index_at_long_wavelengths": 2.2, "electronic_permittivity": 4.83, "refractive_index_at_589_nm": 2.35, "refractive_index_at_589_nm_by_polarisation": {"across c": 2.47, "along c": 2.1}, "birefringence_at_long_wavelengths": 0.289, "birefringence_at_589_nm": 0.364, "abbe_number": null, "onset_of_direct_absorption_at_1_per_μm_eV": 2.54, "onset_above_band_gap_eV": 0.71, "onset_of_direct_absorption_at_10_per_μm_eV": 3.08, "direct_absorption_at_589_nm_per_μm": 0.028, "efficiency_of_an_ideal_solar_cell_0.5_μm_thick_by_direct_absorption_percent": 9.2}, "ground_state": {"method": "r²SCAN", "program": "dft", "energy_above_hull_meV_per_atom": 56, "magnetic_order": "ferromagnetic", "kind_of_order_is_decided_in_this_method": false}, "notes_on_the_results": {"notes": ["Every transition is moved up by 1.43 eV, which makes the least direct gap 1.87 eV, as in HSE06. The band gap in HSE06 is 1.83 eV, and without a phonon or the flip of a spin nothing is absorbed between the two.", "The transition across r²SCAN's least direct gap, at Γ, is forbidden or nearly so: its Kane energy 2|p|²/m is under 0.01 eV. The first transition at that point whose mean Kane energy is 1 eV or more lies 1.29 eV higher.", "Direct absorption that is under 1 per μm, but can still matter in a thick piece, begins at the least direct gap of 1.87 eV.", "The polarisations' onsets lie close together: their spread, from where one reaches 1 per μm to where all do, is 0.04 eV.", "Up to 9 eV, the mean ε₂, smoothed by 0.1 eV, has 5 peaks, of which the lowest in energy and the most prominent are 3.6 at 3.2 eV, 6.3 at 4.9 eV, 5.3 at 6.2 eV and 3.3 at 8.1 eV.", "Light of 589 nm lies above the direct gap, so the index there is the real part of a complex one, which we haven't tested and which can change fast with the wavelength. The mean index rises by 0.1690 from 656 to 486 nm, for an Abbe number of 8.0, which doesn't count, since the crystal absorbs at or near those wavelengths.", "Sunlight (AM1.5G) offers 18.9 mA/cm² above the band gap of 1.83 eV, of which a film 500 nm thick on a mirror, with no reflection at its front, absorbs 6.6. With only the radiative loss of a perfect absorber with that gap, a film's efficiency would be 9.2%. That is as uncertain as the absorption near the edge.", "The shift exceeds the gap that it corrects, so the strength of the absorption near the edge is uncertain. Where that absorption is strong, the index is uncertain too, even at long wavelengths. In a magnet one shift for all transitions is crude, and those within an ion's own shell, which colour many such crystals, are missing. If p, d or f levels of Tl form a band edge, spin–orbit coupling mixes them, which can brighten a weak or forbidden transition, though not one that parity forbids.", "The remaining notes are on the crystal's structure and ground state.", "The magnetic order is undecided, since the lowest states are too close to rank with confidence.", "Without a U, the gap in r²SCAN of a compound with moments on an open d shell can be several times too narrow."]}, "run_times": {"this_property": ["HSE06 single point with band energies (15 atoms, 50 k-points, bands at 2 k-points, spin-polarised): 41 s on 16 vCPUs (Intel Xeon).", "r²SCAN single point with independent-particle optics (15 atoms, 6×6×6 k-mesh, 116 bands, k·p interpolation between the k-points, spin-polarised): 77 s on 4 vCPUs (AMD EPYC).", "r²SCAN single point with independent-particle optics (15 atoms, 6×6×6 k-mesh, 1 k-point for the optics, 23 empty bands, spin-polarised): 18 s on 16 vCPUs (Intel Xeon).", "Together these used 21 vCPU-minutes."]}}